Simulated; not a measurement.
{"material": "amorphous Sb₁₈Ge₁₅Se₆₇", "nominal_atomic_percent": {"Ge": 15.0, "Sb": 18.0, "Se": 67.0}, "how_its_cells_were_made": "A learned potential (a NEP) cooled 6 melts of about 100 atoms (starting temperature 1200 K) at 0.7 K/ps, under 0.3 GPa, and another, PET-MAD, annealed them. VASP, in r²SCAN+rVV10 without spin, then relaxed each glass's atoms and volume at 0 K. The melts were cooled under a load, which was chosen to bring six trial glasses near their measured densities. So fast a quench leaves more disorder than a real glass has, and the composition may really crystallise or unmix.", "cell": "Number 1 of 5. One cell's values scatter about the glass's.", "atoms_in_the_cell": {"Ge": 15, "Sb": 18, "Se": 67}, "structure": {"method": "A learned potential's quench, last relaxed in r²SCAN+rVV10 by our DFT code.", "cubic_cell_side_angstrom": 14.492, "positions_angstrom": {"Ge": [[4.31, 5.23, 11.47], [3.3, 13.55, 6.13], [1.98, 5.04, 8.31], [10.72, 11.53, 0.64], [0.1, 9.74, 11.31], [12.28, 2.93, 4.34], [6.57, 10.17, 5.16], [2.15, 4.31, 13.53], [5.68, 0.62, 0.51], [7.94, 10.13, 10.52], [13.94, 10.78, 2.46], [7.76, 6.48, 10.47], [8.06, 8.74, 1.98], [12.97, 5.56, 7.05], [4.72, 11.83, 14.16]], "Sb": [[12.86, 2.06, 11.55], [9.32, 11.06, 7.62], [1.76, 6.72, 2.21], [12.61, 5.11, 1.47], [1.09, 12.39, 8.82], [6.42, 0.18, 8.86], [13.59, 8.78, 5.63], [2.88, 9.79, 4.73], [7.09, 3.07, 2.24], [0.25, 13.05, 12.64], [12.35, 13.83, 3.55], [12.97, 2.11, 7.73], [6.48, 6.24, 4.19], [6.13, 4.83, 7.4], [3.59, 9.37, 12.15], [9.4, 2.23, 10.21], [9.07, 5.96, 14.04], [3.01, 1.82, 7.82]], "Se": [[6.32, 8.39, 10.47], [8.72, 9.34, 5.77], [2.75, 7.13, 4.57], [12.79, 10.01, 7.93], [10.02, 9.45, 9.61], [3.84, 12.28, 4.14], [13.02, 0.33, 13.41], [3.71, 0.45, 13.64], [8.78, 13.23, 5.85], [13.46, 1.59, 2.82], [10.84, 4.43, 3.28], [1.23, 0.22, 6.42], [5.93, 9.31, 3.01], [0.37, 6.79, 7.92], [3.43, 6.33, 13.39], [6.46, 12.58, 5.04], [14.32, 4.81, 13.14], [10.54, 2.81, 12.49], [8.4, 5.76, 8.33], [5.27, 1.27, 2.74], [6.64, 4.89, 11.82], [4.83, 9.35, 6.53], [1.43, 14.28, 10.67], [11.08, 1.64, 5.87], [7.07, 11.57, 8.79], [4.6, 11.79, 11.78], [3.69, 6.36, 9.45], [1.26, 4.13, 2.64], [0.11, 13.02, 2.63], [6.62, 12.92, 0.61], [8.87, 7.0, 3.36], [9.78, 6.76, 11.64], [11.51, 0.65, 9.63], [5.89, 2.79, 9.05], [0.93, 3.28, 9.37], [11.79, 4.23, 8.62], [11.79, 11.96, 7.27], [5.64, 5.21, 1.97], [7.91, 0.34, 11.06], [7.13, 2.28, 14.21], [3.64, 12.48, 8.21], [13.75, 7.1, 2.7], [11.49, 7.04, 6.12], [10.77, 13.76, 1.44], [12.83, 10.45, 0.35], [14.37, 5.97, 11.02], [3.37, 3.11, 11.86], [10.26, 11.58, 12.79], [13.21, 11.64, 10.98], [4.82, 0.86, 6.07], [4.55, 9.55, 0.17], [7.44, 4.01, 5.3], [3.01, 4.03, 6.41], [14.06, 3.98, 5.59], [2.51, 3.03, 0.99], [13.06, 7.92, 11.25], [9.1, 10.85, 2.23], [7.67, 8.13, 14.25], [1.3, 9.8, 13.34], [12.19, 10.2, 3.98], [1.64, 9.84, 2.24], [1.83, 9.91, 9.68], [2.89, 13.16, 0.44], [11.24, 7.04, 0.4], [1.01, 10.85, 6.01], [7.91, 11.44, 12.52], [8.37, 0.65, 7.16]]}}, "density": {"method": "The volume that VASP's r²SCAN+rVV10 gave after the learned potential's quench.", "known_error": "It was about 4% under the measured density in 32 chalcogenide glasses and films.", "g_per_cm3": 4.68}, "thermal_conductivity": {"method": "Calculated by the harmonic theory of Allen and Feldman, in r²SCAN+rVV10 without spin, by our plane-wave PAW DFT code. That relaxed the cell's atoms again at its volume, to 0.003 eV/Å, and found its force constants by perturbation theory, at 300 eV and Γ. They were interpolated to 4×4×4 wavevectors. The long-ranged forces of the Born charges are left out in this cell, where the filled and empty levels at that k-point, which may be a defect's, lie within 0.5 eV, and the levels there are smeared by 0.05 eV. A mode's diffusivity sums its couplings to the others by the heat flux, and we gave that sum's delta function a Gaussian's standard deviation of 0.36 meV, which is four spacings of the lower half of the modes. The modes have Bose–Einstein statistics, and the structure is frozen at every temperature. Anharmonicity, the long free paths of sound waves, any electrons' heat and a film's interfaces are left out.", "known_error": "It usually reads low, and it failed its check on changes. For about 35 chalcogenide glasses and films at room temperature, it gave a median of about 0.75 of the measured value, and 0.6 to 1.15 for eight in ten. Most bulk selenides read about 0.7, as did Ge₂Sb₂Te₅, the best-measured film, while one laboratory's films and two Te-rich glasses mostly read high. It followed the changes among bulk Ge–Ga–Se glasses, but among like tellurides it did worse than assuming none. Other temperatures are unchecked, and many such glasses soften or crystallise below 600 K.", "cautions": ["Some of these results are doubtful; see the notes after them."], "at_300_k_w_per_m_k": 0.153, "along_x_y_and_z_at_300_k_w_per_m_k": [0.149, 0.165, 0.144], "by_temperature_w_per_m_k": {"100 K": 0.14, "150 K": 0.147, "200 K": 0.15, "250 K": 0.152, "300 K": 0.153, "400 K": 0.154, "500 K": 0.154, "600 K": 0.154}, "notes_on_the_results": {"cautions": ["In this cell, some interpolated modes away from Γ are imaginary, and are left out."]}}, "notes_on_the_results": {"remarks": ["One melt gave no relaxation. The relaxation stalled."]}, "run_times": ["r²SCAN+rVV10 relaxation, perturbation theory and Allen–Feldman sums in our DFT code (100 atoms): 1,124 s on 16 vCPUs (AMD EPYC)."]}